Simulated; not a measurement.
{"formula": "CrPd6Te2", "space_group": "I4mm", "property": "magnetic moments under pressure", "method": {"name": "r²SCAN, from cells of slightly less and more volume with the shape and atoms relaxed, at 0 K", "program": "dft", "known_error": "In our tests of r²SCAN on three strongly magnetic metals, the net moment's fall with pressure was within 12% of the measured one in two of them, but three times too small in YFe₂, and in 29 crystals whose d ln m/d ln V was 1 or more, another meta-GGA found no magnetic order in half, and typically differed by a factor of two in the rest."}, "notes": ["The values leave out spin–orbit coupling.", "The remaining notes are on the crystal's structure and ground state.", "r²SCAN can give a metal moments that are too large, or that the real one lacks, and can choose the wrong order."], "values": {"log_moment_slope_with_log_volume": 0.42, "hydrostatic_bulk_modulus_GPa": 108}, "structure": {"cell": {"a": 4.017, "c": 20.462}, "sites": [["Cr", "2a", 0, 0, 0], ["Pd", "2a", 0, 0, 0.196], ["Pd", "2a", 0, 0, 0.4982], ["Pd", "4b", 0, 0.5, 0.0906], ["Pd", "4b", 0, 0.5, 0.4061], ["Te", "2a", 0, 0, 0.3239], ["Te", "2a", 0, 0, 0.681]], "relaxed_in": "r²SCAN", "starting_structure": "a calculated one, made by putting other elements into a structure from the Materials Project or the Crystallography Open Database and relaxing it with the learned potential PET-OMat"}, "ground_state": {"method": "r²SCAN", "program": "dft", "energy_above_hull_meV_per_atom": 25, "magnetic_order": "antiferromagnetic"}, "notes_on_the_results": {"notes": ["With 2% less and more volume (steps of 0.02 in ln V), and the shape and atoms relaxed, in the same magnetic order, the pressure changes by +2.28 and −2.03 GPa, which is a bulk modulus of 108 GPa. Each 1% of volume changes a by 0.34% and c by 0.32%.", "The integral of the spin density's size, which is 0.46 μB per atom, changes by −0.85% when squeezed and by +0.82% when stretched, so d ln m/d ln V is 0.42."]}, "run_times": {"this_property": ["r²SCAN relaxation in a fixed cell, 8 runs (18 atoms, 280 k-points, spin-polarised): from 56 s (2 steps) to 4.1 min (3 steps) on 16 vCPUs, summing to 14 min."]}}